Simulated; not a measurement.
{"formula": "SrFe4As12", "space_group": "Im-3", "property": "magnetic ground state among collinear orders", "method": {"name": "r²SCAN", "program": "dft", "known_error": "On metals of V to Ni other than oxides and halides in our tests, it told rightly whether a magnet has a net moment or is an antiferromagnet in 82 of 96, made strong magnets' net moments 14% too large on average, and gave moments to 13 of 22 that have no magnetic order. Its competing phases and elements may have used any of our builds. Put on one zero, their energies agreed within 0.13 meV per atom in nine of ten, but about one magnetic run in fifty ended in another state."}, "notes": ["The moments are spins alone, and a site's is that within a sphere whose radius is about 0.4 of its atom's shortest bond.", "r²SCAN puts the magnetic metals Cr, Fe and Co too low in energy beside many of their compounds, so one that has been made can seem unstable, most of all where that element is among its competing phases.", "Plain r²SCAN's moments in the antiferromagnetic metals that we tested were about right where the measured ones are large, but 1 to 2 μB too high where those are about 2 μB or less. Plain r²SCAN also gives moments, small or large, to many metals that have no magnetic order."], "caution": "Some of these results are doubtful; see the notes after them.", "values": {"magnetic_order": "antiferromagnetic", "kind_of_order_is_decided_in_this_method": false, "net_moment_μB_per_formula_unit": 0.0, "site_moments_μB": {"Fe": [1.16, -1.16, 0.0], "As": 0.0}, "list_of_orders": [{"order": "spins opposed in all of the Fe–Fe pairs at 4.17 Å and none at 5.89 Å (0.9 μB on Fe)", "energy_meV_per_magnetic_atom": -8.0}, {"order": "parallel spins with other moments on Fe", "energy_meV_per_magnetic_atom": -2.2}, {"order": "parallel spins", "energy_meV_per_magnetic_atom": 0}, {"order": "the ground state's order (spins opposed in none of the Fe–Fe pairs at 4.17 Å and half at 5.89 Å)", "energy_meV_per_magnetic_atom": 1.8}]}, "structure": {"cell": {"a": 8.343}, "sites": [["Sr", "2a", 0, 0, 0], ["Fe", "8c", 0.25, 0.25, 0.25], ["As", "24g", 0, 0.1537, 0.3462]], "relaxed_in": "r²SCAN", "starting_structure": "a calculated one from the Alexandria database"}, "ground_state": {"method": "r²SCAN", "program": "dft", "energy_above_hull_meV_per_atom": 7}, "notes_on_the_results": {"notes": ["By their coarse meshes of k-points, the list's energies can be several meV off.", "The magnetic order is undecided, since a last start reached a state below the one that is given, and no other orders were tried there. Spins are parallel out to 4.17 Å, and opposed in half of the Fe–Fe pairs at 5.90 Å and in half at 7.23 Å. The spins form alternating (110) layers, 5.9 Å apart.", "This is the lowest state, but for one that is told of below, found from 13 collinear starts. The list's distances and energies, per magnetic atom, are from rougher runs with fewer k-points, on the structure relaxed from parallel spins. With the two compared states relaxed and with the full k-points, this state lies 27 meV per magnetic atom below the state that is the list's zero. The order that is lowest in the list ends 19.2 meV per magnetic atom above this one. The list leaves out further states, from +21 up. The atoms that count as magnetic here are half of the Fe.", "Relaxed from the opposed order's symmetrised structure and larger moments, the crystal reaches a state with parallel spins that lies 3.3 meV per magnetic atom below the state that is given. So it would distort, and the values are the undistorted crystal's.", "In its magnetic order, a distortion strains the crystal by up to 0.3% and shifts atoms by up to 0.04 Å, which is averaged out in the structure that is given."]}}